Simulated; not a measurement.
{"formula": "AgSn3Se4", "space_group": "Cmmm", "property": "relaxed structure and formation energy", "method": {"name": "r²SCAN+rVV10", "program": "dft"}, "notes": ["A learned potential took the relaxation's first steps, and DFT finished it. No distortion of lower symmetry was looked for, except any that an order of spins or orbitals brings, so the crystal may be unstable against one.", "The values with spin–orbit coupling rest on a further run, with no atom moved. All the others leave it out.", "The hull is built from a list of measured and predicted phases of these elements, in the same method. Most of those were relaxed by a learned potential and then loosely by DFT, which in a few left the potential's cell as it was.", "In our tests the cohesive energies of 22 transition metals missed by 0.4 eV per atom on average, and a compound carries its elements' errors in proportion.", "The states at the Fermi level are averaged over about 0.1 eV.", "A label such as Sn1 counts that element's sites, in the structure's order.", "The formation energy is relative to fcc Ag, grey Sn and trigonal Se.", "Our list of phases has no other structure of this formula, so none was compared."], "values": {"formation_energy_eV_per_atom": -0.38, "energy_above_hull_meV_per_atom": 37, "cohesive_energy_eV_per_atom": 3.43, "band_gap_eV": 0.0, "states_at_fermi_level_per_eV_per_atom": 0.41, "unenhanced_sommerfeld_coefficient_mJ_per_K2_per_mol_of_atoms": 0.96, "density_g_per_cm3": 6.55, "volume_Å3_per_atom": 24.71, "magnetic_order": "none", "formation_energy_with_spin_orbit_eV_per_atom": -0.372, "band_gap_with_spin_orbit_eV": 0.0, "states_at_fermi_level_with_spin_orbit_per_eV_per_atom": 0.41, "dimensions_of_bonding": 3, "is_polar": false, "nearest_neighbours_Å": {"Ag–Se": 2.86, "Sn–Se": 2.91}, "neighbours": {"Ag": "6 Se (2 at 2.86 and 4 at 2.87 Å) [AgSe₆ octahedron]", "Sn1": "6 Se (2 at 2.95 and 4 at 2.96 Å) [SnSe₆ octahedron]", "Sn2": "6 Se (2 at 2.91 and 4 at 2.92 Å) [SnSe₆ octahedron]", "Se1": "2 Ag at 2.87 Å and 4 Sn (2 at 2.91 and 2 at 2.96 Å)", "Se2": "1 Ag at 2.86 Å and 5 Sn (4 at 2.92 and 1 at 2.95 Å)"}, "lowest_mixture_of_other_formulas": [{"formula": "SnSe", "space_group": "Pnma", "share_of_atoms": 0.5, "formation_energy_eV_per_atom": -0.478, "structure_is_from": "the Materials Project"}, {"formula": "AgSnSe2", "space_group": "R-3m", "share_of_atoms": 0.5, "formation_energy_eV_per_atom": -0.357, "structure_is_from": "the Materials Project"}], "energy_above_that_mixture_meV_per_atom": 37}, "structure": {"cell": {"a": 8.216, "b": 11.621, "c": 4.141}, "sites": [["Ag", "2a", 0, 0, 0], ["Sn", "2b", 0.5, 0, 0], ["Sn", "4f", 0.25, 0.25, 0.5], ["Se", "4h", 0.2428, 0, 0.5], ["Se", "4i", 0, 0.2459, 0]], "relaxed_in": "r²SCAN+rVV10", "before_relaxation": {"source": "a calculated one from the Alexandria database", "space_group": "Cmmm", "cell": {"a": 8.324, "b": 11.819, "c": 4.166}, "sites": [["Ag", "2a", 0, 0, 0], ["Sn", "2b", 0.5, 0, 0], ["Sn", "4f", 0.25, 0.25, 0.5], ["Se", "4h", 0.2426, 0, 0.5], ["Se", "4i", 0, 0.2467, 0]]}}, "notes_on_the_results": {"notes": ["Through its 6 Se, Ag shares edges with 2 Ag and 10 Sn, and corners with 6 Sn. Through its 6 Se, Sn1 shares edges with 2 Ag and 10 Sn, and corners with 6 Ag. Through its 6 Se, Sn2 shares edges with 4 Ag and 8 Sn, and corners with 6 Sn (Sn–Se–Sn 178°).", "The relaxed crystal is itself among the listed phases, one from Alexandria.", "No lower state came from starting with parallel spins."], "on_the_method": {"known_error": "On compounds with a large volume per atom in our tests, it missed measured formation enthalpies by 0.06 eV per atom and volumes by 1.7% on average. Its competing phases and elements may have used any of our builds. Put on one zero, their energies agreed within 0.13 meV per atom in nine of ten, but about one magnetic run in fifty ended in another state."}}, "run_times": {"relaxation_and_ground_state": ["The learned potential PET-MAD, first guess at the structure, which DFT may not use (8 atoms): 14 s on 4 vCPUs (AMD EPYC).", "r²SCAN+rVV10 single point, 5 runs (8 atoms): from 10 s (54 k-points, spin-polarised) to 20 s (432 k-points) on 4 vCPUs (AMD EPYC), summing to 77 s.", "r²SCAN+rVV10 relaxation, 2 runs (8 atoms): 11 s (224 k-points, 5 steps) and 14 s (432 k-points, 4 steps) on 16 vCPUs (AMD EPYC).", "r²SCAN+rVV10 single point with band energies (8 atoms, 240 k-points, bands at 185 k-points): 11 s on 16 vCPUs (AMD EPYC).", "r²SCAN+rVV10 single point with density of states (8 atoms, 96 k-points, 768-point k-mesh for the density of states): 5 s on 16 vCPUs (AMD EPYC).", "r²SCAN+rVV10+SOC single point with density of states (8 atoms, 96 k-points, 768-point k-mesh for the density of states): 22 s on 16 vCPUs (AMD EPYC).", "Together these used 23 vCPU-minutes."]}}